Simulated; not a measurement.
{"formula": "Ag2MgF4", "space_group": "I4/mmm", "property": "phonon spectrum", "method": {"name": "harmonic phonons by finite displacements in r²SCAN", "program": "Our DFT code for the forces and phonopy 4.13 for the interpolation, with our own scripts for the force constants and sums", "known_error": "In our tests of r²SCAN, 11 of 136 crystals with a measured structure had an imaginary mode, and in 7 crystals whose lowest mode was at 20i to 73i cm⁻¹, VASP's lay within 9 cm⁻¹ of it."}, "notes": ["The force constants are from frozen waves at 10 distinct wavevectors, on a superlattice that is at least 10 Å across.", "The LO–TO splitting is from Born charges and ε∞ found by perturbation theory in our DFT code with r²SCAN.", "The optical frequencies at Γ are without the shift of the longitudinal modes.", "The zone's boundary is listed only where a wave doubles the cell.", "The dispersion's lines are in the reciprocal axes of the conventional cell, and run from Γ up to the wave that doubles the primitive cell. A point with * is interpolated, which is least sure for the lowest branches, and can make a real mode imaginary. At ζ = 0 the longitudinal modes have their shift for that direction.", "A negative frequency is an imaginary one.", "Wavevectors q are in the reciprocal axes of the conventional cell.", "The remaining notes are on the crystal's structure and ground state.", "r²SCAN puts Cu's and Ag's filled d levels too high, so such a compound's gap is typically 1 to 2 eV too narrow, and can close."], "caution": "Some of these results are doubtful; see the notes after them.", "structure": {"cell": {"a": 3.872, "c": 12.28}, "sites": [["Ag", "4e", 0, 0, 0.3482], ["Mg", "2a", 0, 0, 0], ["F", "4c", 0, 0.5, 0], ["F", "4e", 0, 0, 0.1616]], "relaxed_in": "r²SCAN", "starting_structure": "a calculated one from the Alexandria database"}, "values": {"has_imaginary_modes": true, "most_imaginary_frequency_cm-1": -109, "most_imaginary_at": "q = (1/2, 1/2, 0)", "highest_frequency_cm-1": 611, "optical_frequencies_at_gamma_cm-1": [49, 49, 68, 68, 117, 124, 124, 136, 136, 153, 168, 255, 255, 336, 389, 433, 576, 576], "highest_longitudinal_frequency_at_gamma_cm-1": 611, "frequencies_at_zone_boundary_cm-1": {"q = (1/2, 1/2, 0)": [-109, -77, -74, 49, 50, 58, 60, 84, 98, 132, 150, 232, 240, 259, 291, 359, 435, 437, 437, 437, 542], "q = (1/2, 0, 1/2)": [-55, 43, 45, 50, 71, 77, 80, 101, 116, 120, 161, 176, 227, 230, 259, 284, 369, 436, 466, 508, 574], "q = (0, 0, 1)": [6, 6, 43, 43, 93, 93, 101, 106, 121, 121, 121, 121, 153, 167, 257, 257, 344, 434, 499, 576, 576]}, "dispersion_cm-1": {"(ζ, 0, 0)": {"ζ = 0": [0, 0, 0, 49, 49, 68, 117, 124, 124, 136, 136, 143, 153, 168, 255, 320, 336, 389, 433, 576, 611], "ζ = 1/4*": [15, 37, 49, 57, 62, 68, 74, 109, 129, 131, 145, 160, 206, 211, 244, 319, 347, 390, 434, 575, 581], "ζ = 1/2": [-60, 43, 45, 52, 71, 76, 77, 103, 116, 130, 154, 176, 227, 228, 261, 285, 366, 441, 463, 508, 574], "ζ = 7/12*": [-63, 41, 44, 54, 72, 78, 84, 103, 113, 128, 154, 169, 218, 231, 257, 289, 373, 433, 447, 528, 574], "ζ = 3/4*": [-18, 32, 42, 51, 57, 89, 96, 102, 114, 120, 142, 155, 175, 223, 247, 319, 342, 397, 466, 571, 575], "ζ = 1": [6, 6, 43, 43, 93, 93, 101, 106, 121, 121, 121, 121, 153, 167, 257, 257, 344, 434, 499, 576, 576]}, "(ζ, ζ, 0)": {"ζ = 0": [0, 0, 0, 49, 49, 68, 117, 124, 124, 136, 136, 143, 153, 168, 255, 320, 336, 389, 433, 576, 611], "ζ = 1/8*": [11, 32, 50, 53, 53, 84, 99, 111, 117, 121, 140, 171, 179, 184, 270, 324, 327, 386, 433, 564, 606], "ζ = 1/4": [11, 31, 43, 54, 58, 68, 78, 93, 105, 110, 149, 197, 214, 238, 304, 317, 339, 387, 434, 532, 591], "ζ = 3/8*": [-76, -61, -58, 48, 50, 57, 64, 83, 100, 126, 151, 217, 234, 277, 280, 355, 379, 411, 436, 487, 563], "ζ = 1/2": [-109, -77, -74, 49, 50, 58, 60, 84, 98, 132, 150, 232, 240, 259, 291, 359, 435, 437, 437, 437, 542]}, "(0, 0, ζ)": {"ζ = 0": [0, 0, 0, 49, 49, 68, 68, 117, 124, 124, 136, 136, 153, 215, 255, 255, 354, 389, 520, 576, 576], "ζ = 1/4*": [4, 4, 33, 48, 48, 72, 72, 115, 124, 124, 135, 135, 153, 210, 255, 255, 351, 396, 518, 576, 576], "ζ = 1/2": [6, 6, 45, 45, 65, 80, 80, 109, 122, 122, 130, 130, 153, 196, 256, 256, 347, 412, 511, 576, 576], "ζ = 3/4*": [6, 6, 44, 44, 89, 89, 92, 104, 121, 121, 124, 124, 153, 178, 257, 257, 345, 427, 504, 576, 576], "ζ = 1": [6, 6, 43, 43, 93, 93, 101, 106, 121, 121, 121, 121, 153, 167, 257, 257, 344, 434, 499, 576, 576]}}, "density_of_states": {"bin_width_cm-1": 40, "percent_of_modes": [3, 21, 15, 8, 5, 6, 6, 5, 3, 5, 4, 4, 2, 2, 5, 0], "percent_imaginary": 5.7}, "mean_frequency_cm-1": null, "zero_point_energy_meV_per_atom": null, "vibrational_entropy_J_per_K_mol_atoms": null, "isochoric_heat_capacity_J_per_K_mol_atoms": null}, "ground_state": {"method": "r²SCAN", "program": "our DFT code", "energy_above_hull_meV_per_atom": 37, "magnetic_order": "none"}, "notes_on_the_results": {"notes": ["There are imaginary modes at 6 of the 10 wavevectors that were calculated. The lowest calculated mode is 109i cm⁻¹ at q = (1/2, 1/2, 0). It has 100% of its kinetic energy on F, and moves the atoms mostly perpendicular to c. F moves furthest. So the crystal would distort at 0 K, unless zero-point motion prevents it. Heat can make such a structure stable, which harmonic phonons can't show.", "The sums over the modes don't count as values, since they need every mode to be real. With every imaginary mode, which is 5.7% of all, taken as a real one of the same size, the sums over the zone give a mean frequency of 210 cm⁻¹, a zero-point energy of 39.0 meV per atom, and at 298 K an entropy of 35.1 and a heat capacity of 22.1 J/(K·mol of atoms)."]}, "run_times": {"this_property": ["Our DFT code, r²SCAN single point, 17 runs: from 9 s (7 atoms, 256 k-points) to 60 s (14 atoms, 128 k-points) on 4 vCPUs, summing to 11 min.", "Our DFT code, r²SCAN single point, 32 runs: from 11 s (14 atoms, 128 k-points) to 50 s (28 atoms, 64 k-points) on 16 vCPUs, summing to 14 min.", "Our DFT code, r²SCAN DFPT permittivity and Born charges with their ground state (7 atoms, 147 k-points, further k-points of its own for the field's response): 19 s on 4 vCPUs (AMD EPYC).", "phonopy, phonon spectrum and thermal properties from given force constants (7 atoms): 2 s on 4 vCPUs (Intel Xeon).", "phonopy, phonon density of states from given force constants (7 atoms): 2 s on 4 vCPUs (Intel Xeon).", "phonopy, phonon dispersion from given force constants (7 atoms): 2 s on 4 vCPUs (Intel Xeon).", "Together these used 4.4 vCPU-hours."]}}